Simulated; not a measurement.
{"property": "binding of a point defect to a dislocation", "host": "AlAs", "host_structure": "zinc-blende", "dislocation": "perfect 60° dislocation", "burgers_vector": "1/2⟨110⟩, 4.02 Å long", "line": "⟨110⟩", "glide_plane": "{111}", "core": "As core", "form": "glide set, with a 5/7 ring and a single period (rings as seen along the line)", "defect": "interstitial Zn", "series": ["Interstitials at the perfect 60° dislocation (As core) in AlAs, by defect", "Interstitial Zn at the dislocations of AlAs, by dislocation"], "definition": "The defect's energy in the perfect crystal less that at its best place found at the core, each over the same cell without it, so that a positive value means attraction. The defect is defined by the atoms added and removed, and may take any shape. The main value has the Fermi level at the middle of each method's own gap, and on each side the charge that HSE06 makes stable there, among those found. The cores' own bands keep their filling.", "cell": "A periodic cell of 576 atoms, 16.1 Å long along the line, has two straight dislocations of opposite sign. Each lies 20 Å from the nearest other, and the cell was strained to cancel its mean stress, except along the line. They were begun undissociated, and the cell is too small for widely split partials. The two cores are chemically unlike, and can carry opposite charges, which shifts each one's electrostatic potential. One dislocation takes the defect.", "method": "Plane-wave PAW DFT in our DFT code, at 0 K, with no vibrations or spin–orbit coupling. Every run has a cutoff of 330 eV (the middle of its fade, and below the program's default for many elements), with our DFT code's larger frozen core for As, and Gaussian smearing of 0.01 eV. r²SCAN relaxed the structures, at its own lattice. The values in HSE06 and a dielectric-dependent r²SCAN hybrid (12.1% exact exchange, which is 1/ε∞ in r²SCAN) are single points on those. Each supercell's energy follows our DFT code's search for lower electronic states, magnetic ones included. The reference is a perfect supercell of 576 atoms with the same length along the line. Forces are under 0.02 eV/Å, at the k-point (¼, ¼, ¼). Charged cells have Kumagai and Oba's correction, with r²SCAN's static permittivity (a mean of 10.3), and the two cells are aligned by the potential at the atoms farthest from the cores. A charge counts only where our own test finds its carriers bound to the defect, and not spread through the cell or along a core. A carrier that only a hybrid's own relaxation would trap is missed.", "search": "At the core the learned potential PET-MAD made 96 relaxations, from unlike hollows and other places and from random leaps. At each charge of the main search another learned potential relaxed 76 starts. In 128 more in all, the interstitial had changed places with a near atom. DFT relaxed 16 structures: the lowest of those, and at other charges its own lowest and some with a bond opened. The perfect crystal was searched likewise, with 16 in DFT.", "known_errors": "This kind of calculation missed its small check against measurements. In Si, r²SCAN binds neutral O 44% and neutral B 90% more strongly than measured, and neutral Au 53% more weakly, though measurements average over sites. A weaker check of sites, mostly against images of nitride alloys, passed with 9 of 10: in eight cases in GaN, AlN and diamond (four from one experiment) r²SCAN puts the solute on the observed side of the core, as its size alone would, and in GaN it picks the dislocation that gathers more Al, but not the one that gathers more Mg. Binding energies in other hosts, and the charge levels, are unchecked. In 15 repeats, a cell with 1.8 times the atoms changed r²SCAN's binding by 0.025 eV (3%) on average, and by up to 0.08 eV (20%) for a charged dopant in GaAs. In 5, a longer line changed it by 0.016 eV (1%) on average. In 29 random cases, two searches from different seeds, one twice as wide and neither with exchanges of atoms, gave main values within 0.05 eV in 25. For a vacancy and an interstitial in SiC they differed by 0.6 and 0.7 eV (19 and 66%). In 6 cases the energy at some charge differed by over 0.1 eV, so the other charges and the levels are less sure. On 67 bindings in 14 semiconductors, r²SCAN in VASP differed by 0.024 eV (2%) on average, and at most by 0.18 eV (43%), for Cu in InP. That leaves out five in which VASP ended in another spin state, and those in which it gave no value. In 58 tests of r²SCAN, PBEsol and RPBE on small cells, these settings gave forces within 0.5% of those at 600 eV with the default cores.", "charge": {"at_the_core": 0, "in_the_perfect_crystal": 2}, "binding_energy_eV": {"r²SCAN": 2.17, "HSE06": 1.93, "dielectric-dependent r²SCAN hybrid": 2.15}, "agreement": "All find attraction. They span 0.24 eV, or 12% of their mean size.", "by_charge": {"+2": {"r²SCAN at the core": "2 As at 2.30–2.31 Å, 0.0 μB", "r²SCAN in the perfect crystal": "4 As + 6 Al at 2.49–2.96 Å, 0.0 μB", "binding_eV": {"r²SCAN": 1.82, "HSE06": 1.82}}, "+1": {"r²SCAN at the core": "3 As at 2.35–2.61 Å, 1.0 μB", "r²SCAN in the perfect crystal": "4 Al + 6 As at 2.59–2.87 Å, 1.0 μB", "binding_eV": {"r²SCAN": 2.25, "HSE06": 2.18}}, "0": {"r²SCAN at the core": "3 As at 2.35–2.43 Å, 0.0 μB", "r²SCAN in the perfect crystal": "4 Al + 6 As at 2.54–2.90 Å, 0.0 μB", "binding_eV": {"r²SCAN": 2.48, "HSE06": 2.51}}, "−1": {"r²SCAN at the core": "not calculated", "r²SCAN in the perfect crystal": "3 As + 2 Al at 2.38–2.92 Å, 1.0 μB, and metastable, as freeing carriers to a band gains 0.62 eV"}, "−2": {"r²SCAN at the core": "changes the other dislocation's bonds, probably by passing carriers to it", "r²SCAN in the perfect crystal": "3 As + 4 Al at 2.45–2.74 Å, 0.0 μB, and metastable, as freeing carriers to a band gains 0.77 eV"}}, "charge_levels": {"about": "Transitions between the charges that count, in eV above the perfect crystal's valence edge, so with no shallow, hydrogen-like ones. HSE06 has only the charges that r²SCAN makes stable, or nearly so, in or near its gap, at the core or in the crystal. The core's are given only within the window in which the clean core stays neutral, as judged by the clean array's bands and by opening or forming a bond to trap two carriers, with like trials of one. Here it's narrowed by a deeper trap, which separate runs found by relaxing a guest's charged form without the guest.", "r²SCAN": {"crystal's_gap": 1.81, "in_the_perfect_crystal": {"+2/0": 1.06}, "window": [0.59, 1.35], "at_the_core": {"+2/+1": 0.67, "+1/0": 0.79}, "binding_eV_with_the_Fermi_level_at_the_window's_ends": [1.82, 2.48]}, "HSE06": {"crystal's_gap": 2.09, "in_the_perfect_crystal": {"+2/0": 1.34}, "window": [0.83, 1.65], "at_the_core": {"+2/0": 0.99}, "binding_eV_with_the_Fermi_level_at_the_window's_ends": [1.82, 2.51]}}, "by_place": {"about": "r²SCAN's binding at each unlike place that it relaxed, with the charge +2 there and in the perfect crystal.", "columns": ["x from the core's middle (Å)", "y", "the clean site's volume (% over the crystal's)", "nearest atoms", "binding (eV)"], "rows": [[0.5, 0.0, 0.5, "2 As at 2.30–2.31 Å", 1.82], [0.8, -0.2, 0.8, "3 As + 1 Al at 2.32–2.75 Å", 1.77], [3.5, -0.4, -0.6, "3 As + 1 Al at 2.30–2.74 Å", 1.48]]}, "structures_in_r²SCAN": {"about": "Of the main states. Atoms are given in Å from the guest, with z along the line, and at the core y normal to {111}. The crystal's nearest neighbours are 2.46 Å apart. An interstitial's clean site is the six nearest atoms of the clean cell. A Löwdin charge depends on its basis, and suits only a comparison of the two places.", "clean_core": {"period_ang": 4.02, "in_8.03_ang_of_line": {"rings_of_3_4_5_or_7_atoms": {"5": 2, "7": 6}, "atoms_without_their_four_usual_neighbours": {"As bonded to 2 Al and 1 As": 2, "As bonded to 3 Al and 1 As": 2}}, "shortest_and_longest_bonds_ang": {"Al–As": [2.38, 2.6], "As–As": [2.46, 2.46]}, "least_and_greatest_bond_angle_deg": [81, 135]}, "at_the_core": {"ang_from_the_core's_middle": 0.2, "side": "level with its middle", "clean_site's_Voronoi_volume_percent_over_the_crystal's": 0.5, "electron's_potential_energy_at_the_clean_site_over_the_far_atoms'_eV": 0.2, "nearest_atoms": "3 As at 2.35–2.43 Å", "host_atoms_that_moved_over_0.3_bonds": 2, "Lowdin_charge_e": 1.21, "moment_added_to_the_cell_muB": 0.0, "atoms": ["Zn 0.00 0.00 0.00", "As 0.60 -0.20 -2.27", "As 0.97 -0.02 2.19", "As -2.31 -0.11 0.73", "Al -1.23 0.94 2.61", "Al -2.70 0.92 -1.35", "Al 2.94 0.94 1.33", "Al -2.22 -2.51 0.42", "Al 1.08 -2.59 -1.97", "Al 1.11 -2.45 2.14", "As -1.65 -0.18 -3.25", "As -1.68 3.26 -1.26", "As 2.20 -3.27 0.07", "As -1.14 -3.43 -1.60", "As 3.92 0.05 -0.72", "Al 2.70 0.88 -2.83", "As 2.22 3.32 0.97", "Al 0.85 4.00 -1.08", "As -1.10 -3.35 2.36"]}, "in_the_perfect_crystal": {"nearest_atoms": "4 As + 6 Al at 2.49–2.96 Å", "host_atoms_that_moved_over_0.3_bonds": 0, "Lowdin_charge_e": 1.39, "moment_added_to_the_cell_muB": 0.0, "charge_correction_eV": 0.28, "atoms": ["Zn 0.00 0.00 0.00", "As 2.34 0.83 0.00", "As -0.01 -2.49 0.00", "As -1.18 0.83 -2.03", "As -1.18 0.83 2.04", "Al 2.41 -1.70 0.01", "Al 1.20 1.71 -2.08", "Al -1.21 -1.70 -2.08", "Al 1.20 1.71 2.09", "Al -1.21 -1.70 2.09", "Al -2.42 1.71 0.01"]}}, "run_times": ["r²SCAN relaxation of the host alone in the dipole's cell, with a search for lower electronic states, in our DFT code (576 atoms): 31 s on one H100.", "a search of a defect's sites and shapes, with the learned potential PET-MAD, 2 runs (576 atoms): 361 to 623 s each on 16 vCPUs (AMD EPYC).", "r²SCAN relaxation of the defect in the dipole's cell, with a search for lower electronic states, in our DFT code, 16 runs (577 atoms): 31 to 112 s each on one H100.", "relaxations with a learned potential, and not DFT, 14 runs (577 atoms): 6 to 29 s each on one shared H100.", "r²SCAN relaxation of the host after the guest has left, in the dipole's cell, with a search for lower electronic states, in our DFT code, 5 runs (576 atoms): 32 to 41 s each on one H100.", "HSE06 single point of the defect in the dipole's cell, with a search for lower electronic states, in our DFT code, 3 runs (577 atoms): 50 to 53 s each on one H100.", "HSE06 single point of the host alone in the dipole's cell, with a search for lower electronic states, in our DFT code (576 atoms): 49 s on one H100.", "r²SCAN relaxation of carriers that the clean core traps, in the dipole's cell, with a search for lower electronic states, in our DFT code, 8 runs (576 atoms): 31 to 216 s each on one H100.", "HSE06 single point of carriers that the clean core traps, in the dipole's cell, with a search for lower electronic states, in our DFT code, 2 runs (576 atoms): 49 to 68 s each on one H100.", "dielectric-dependent r²SCAN hybrid single point of the defect in the dipole's cell, with a search for lower electronic states, in our DFT code (577 atoms): 70 s on one H100.", "dielectric-dependent r²SCAN hybrid single point of the host alone in the dipole's cell, with a search for lower electronic states, in our DFT code (576 atoms): 70 s on one H100.", "r²SCAN relaxation of the host alone in the perfect supercell, with a search for lower electronic states, in our DFT code (576 atoms): 24 s on one H100.", "r²SCAN relaxation of the defect in the perfect supercell, with a search for lower electronic states, in our DFT code, 16 runs (577 atoms): 27 to 56 s each on one H100.", "HSE06 single point of the defect in the perfect supercell, with a search for lower electronic states, in our DFT code, 3 runs (577 atoms): 49 to 51 s each on one H100.", "HSE06 single point of the host alone in the perfect supercell, with a search for lower electronic states, in our DFT code (576 atoms): 50 s on one H100.", "dielectric-dependent r²SCAN hybrid single point of the defect in the perfect supercell, with a search for lower electronic states, in our DFT code (577 atoms): 69 s on one H100.", "dielectric-dependent r²SCAN hybrid single point of the host alone in the perfect supercell, with a search for lower electronic states, in our DFT code (576 atoms): 72 s on one H100."]}